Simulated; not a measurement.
{"formula": "Li3PO4", "space_group": "Pmn2_1", "property": "point defect", "of": {"defect": "Cl on O's site", "site": ["O", "4b", 0.2082, 0.6865, 0.4026]}, "method": {"name": "HSE06 supercell at one k-point, with the atoms held where r²SCAN left them after a search in PBEsol, and corrected for its size", "program": "VASP 6.6.1, with our DFT code for the band gap and the permittivities, and pydefect 0.10.1 for the correction"}, "notes": ["Only the nearest neighbours are listed, so longer bonds may be left out.", "The remaining notes are on the crystal's structure and ground state.", "The gap in r²SCAN is typically 20 to 30% too narrow, by our tests."], "caution": "Some of these results are doubtful; see the notes after them.", "structure": {"cell": {"a": 6.086, "b": 5.213, "c": 4.83}, "sites": [["Li", "2a", 0, 0.1581, 0], ["Li", "4b", 0.2473, 0.3272, 0.5009], ["P", "2a", 0, 0.8254, 0.509], ["O", "2a", 0, 0.1065, 0.4072], ["O", "2a", 0, 0.8198, 0.8285], ["O", "4b", 0.2082, 0.6865, 0.4026]], "relaxed_in": "r²SCAN", "starting_structure": "a measured one from the Crystallography Open Database"}, "values": {"host_band_gap_eV": 8.01, "stable_charges": [1, -1], "further_charges_may_be_stable": true, "transition_levels": [{"charges": "+1/-1", "above_valence_band_eV": 5.35, "below_conduction_band_eV": 2.66}]}, "ground_state": {"method": "r²SCAN", "program": "our DFT code", "energy_above_hull_meV_per_atom": 0, "magnetic_order": "none"}, "notes_on_the_results": {"notes": ["Charges from +1 to −1 were calculated, in a supercell of 128 atoms whose images lie 11.4 Å apart. There, at one mean-value k-point, away from Γ, VASP relaxed 13 defect structures with PBEsol, and then, with r²SCAN, the best at each charge that the defect held. A relaxation stops, often at its first step in the second functional, once it is predicted to gain under 4 meV more in the first or 8 meV in the second, and that gain is counted. One that runs out of steps may have up to 50 meV left. The size correction (after Kumagai and Oba) uses a static permittivity of 5.0 to 5.7 by axis. Of three sites it is on the one that is lowest at a charge of +1, by 0.06 and 0.21 eV in PBEsol. Its other charges were started only there, and on another site its levels may differ.", "VASP then ran HSE06 on three of the defect's structures and on the perfect cell, with the atoms held. Those are the states that were stable in r²SCAN or might become so, and the hybrid hasn't tested any other charge. The valence-band top is the perfect cell's highest level, moved by r²SCAN's step from its k-point to the true top, and the gap of 8.0 eV is HSE06's by our DFT code.", "As the Fermi level rises through the gap, the defect's charge goes from +1 to −1. (+1/−1) lies 5.35 eV above the valence-band top and 2.66 eV below the conduction-band bottom. It takes more than one electron at once, but there the charge 0 lies 0.08 eV higher, so near that a negative U isn't shown.", "Counting from the valence-band top, the study from r²SCAN's energies, in the same gap, has (+1/0) at 5.27 eV; (0/−1) at 5.36 eV.", "At a charge of +1, it has 1 P at 2.06 Å and 3 Li at 2.29 to 2.38 Å, where O had 1 P at 1.55 Å and 3 Li at 1.95 to 2.01 Å, and lies 0.3 Å off the site. At a charge of −1, it has 4 Li at 2.07 to 2.38 Å, where O had 1 P at 1.55 Å and 3 Li at 1.95 to 2.01 Å (of which 1 P is now 2.89 Å away), and lies 1.4 Å off the site, and one Li atom has moved 0.8 Å away from the defect's site.", "HSE06 often makes so wide a gap too narrow, by a few tenths of an eV or, in the widest, by over 2 eV, so levels may lie further from one edge or both than is given, and one just inside the true gap may be missed."], "on_the_method": {"known_error": "Twenty donors' levels were 0.13 eV from measured ones on average, but the eight deeper than 0.1 eV were 0.3 off and the worst 1.2."}}, "run_times": {"this_property": ["Our DFT code, r²SCAN single point (16 atoms, 72 k-points): 5 s on 4 vCPUs (AMD EPYC 9R45).", "Our DFT code, HSE06 single point with band energies (16 atoms, 36 k-points, bands at 4 k-points): 35 s on 16 vCPUs (AMD EPYC).", "Our DFT code, r²SCAN single point with band energies (16 atoms, 108 k-points, bands at 4 k-points): 9 s on 4 vCPUs (AMD EPYC).", "Our DFT code, r²SCAN DFPT Γ-point phonons, permittivity and Born charges with their ground state (16 atoms, 72 k-points, further k-points of its own for the field's response): 23 s on 16 vCPUs (AMD EPYC).", "pydefect, finite-size charge corrections, 14 runs: 2 s each on 4 vCPUs, summing to 28 s.", "Its runs, timed or not, include those on the perfect crystal, and the semilocal search for the defect's structures."]}}